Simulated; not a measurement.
{"formula": "CsAcSeS", "space_group": "R3m", "property": "relaxed structure and formation energy", "method": {"name": "r²SCAN+rVV10", "program": "dft", "known_error": "On compounds with a large volume per atom in our tests, it missed measured formation enthalpies by 0.06 eV per atom and volumes by 1.7% on average."}, "notes": ["A learned potential took the relaxation's first steps, and DFT finished it. No distortion of lower symmetry was looked for, except any that an order of spins or orbitals brings, so the crystal may be unstable against one.", "The values with spin–orbit coupling rest on a further run, with no atom moved. All the others leave it out.", "The hull is built from a list of measured and predicted phases of these elements, in the same method. Most of those were relaxed by a learned potential and then loosely by DFT, which in a few left the potential's cell as it was.", "The formation energy is relative to bcc Cs, fcc Ac, trigonal Se and orthorhombic S₈.", "Our list of phases has no other structure of this formula, so none was compared.", "Actinium has no stable isotope, so this crystal is radioactive.", "The gap in r²SCAN+rVV10 is typically 20 to 30% too narrow, by our tests.", "With spin–orbit coupling a gap in r²SCAN+rVV10 is usually too narrow, so it needn't be nearer the real one than the gap without."], "values": {"formation_energy_eV_per_atom": -2.12, "energy_above_hull_meV_per_atom": 28, "cohesive_energy_eV_per_atom": 4.72, "band_gap_eV": 3.01, "gap_is_direct": false, "least_direct_gap_eV": 3.1, "density_g_per_cm3": 5.37, "volume_Å3_per_atom": 36.39, "magnetic_order": "none", "formation_energy_with_spin_orbit_eV_per_atom": -2.118, "band_gap_with_spin_orbit_eV": 2.89, "least_direct_gap_with_spin_orbit_eV": 3.03, "dimensions_of_bonding": 3, "is_polar": true, "nearest_neighbours_Å": {"Ac–S": 3.01, "Ac–Se": 3.13, "Cs–Se": 3.59}, "neighbours": {"Cs": "3 Se at 3.59 Å and 3 S at 3.65 Å [CsSe₃S₃ trigonal prism]", "Ac": "3 S at 3.01 Å and 3 Se at 3.13 Å [AcS₃Se₃ octahedron, angles 86 to 97°]", "Se": "3 Ac at 3.13 Å and 3 Cs at 3.59 Å", "S": "3 Ac at 3.01 Å and 3 Cs at 3.65 Å"}, "lowest_mixture_of_other_formulas": [{"formula": "CsAcS2", "space_group": "P6_3/mmc", "share_of_atoms": 0.5, "formation_energy_eV_per_atom": -2.192, "structure_is_by_analogy": true}, {"formula": "CsAcSe2", "space_group": "R-3m", "share_of_atoms": 0.5, "formation_energy_eV_per_atom": -2.103, "structure_is_from": "Alexandria"}], "energy_above_that_mixture_meV_per_atom": 28}, "structure": {"cell": {"a": 4.493, "c": 24.971}, "sites": [["Cs", "3a", 0, 0, 0], ["Ac", "3a", 0, 0, 0.1642], ["Se", "3a", 0, 0, 0.5674], ["S", "3a", 0, 0, 0.7696]], "relaxed_in": "r²SCAN+rVV10", "before_relaxation": {"source": "a calculated one from the Alexandria database", "space_group": "R3m", "cell": {"a": 4.534, "c": 25.313}, "sites": [["Cs", "3a", 0, 0, 0], ["Ac", "3a", 0, 0, 0.165], ["Se", "3a", 0, 0, 0.5676], ["S", "3a", 0, 0, 0.7721]]}}, "notes_on_the_results": {"notes": ["Through its 3 Se and 3 S, Ac shares edges with 6 Ac. That count leaves out Cs.", "No moments survive from a start with parallel spins.", "The band gap is indirect, from Γ to the zone-boundary point k = (0, 0.5, 1). The least direct gap lies at the zone-boundary point k = (0, 0.5, 1). Here k is in the reciprocal axes of the conventional cell."]}, "run_times": {"relaxation_and_ground_state": ["The learned potential PET-MAD, first guess at the structure, which DFT may not use (4 atoms): 13 s on 4 vCPUs (AMD EPYC).", "r²SCAN+rVV10 single point, 2 runs (4 atoms): 13 s (49 k-points) and 34 s (64 k-points, spin-polarised) on 4 vCPUs (Intel Xeon).", "r²SCAN+rVV10 relaxation, 2 runs (4 atoms): 45 s (338 k-points, 2 steps) and 1.9 min (64 k-points, 9 steps) on 4 vCPUs (Intel Xeon).", "r²SCAN+rVV10 single point with band energies, 2 runs (4 atoms, 64 k-points): 19 s (bands at 8 k-points) and 23 s (bands at 51 k-points) on 4 vCPUs (Intel Xeon).", "r²SCAN+rVV10+SOC single point with band energies (4 atoms, 49 k-points, bands at 9 k-points): 30 s on 4 vCPUs (Intel Xeon).", "r²SCAN+rVV10+SOC single point with band energies (4 atoms, 49 k-points, with a search for the band edges over many further k-points): 40 s on 16 vCPUs (Intel Xeon).", "Together these used 30 vCPU-minutes."]}}